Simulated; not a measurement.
{"formula": "Ni3(BO3)2", "space_group": "Pnnm", "property": "a calculation that gave no result", "of": {"calculation": "magnetocrystalline anisotropy", "settings": {"functional": "r2SCAN", "self-consistent": false}}, "method": {"name": "magnetocrystalline anisotropy, for the crystal as relaxed in r²SCAN+U (U = 2.4 eV on Ni)", "program": "dft"}, "notes": ["The remaining notes are on the crystal's structure and ground state.", "In our tests on oxides of divalent Mn or Ni, the gap in r²SCAN with a U was mostly too narrow, by up to 1.8 eV.", "r²SCAN+U can choose the wrong magnetic order, or give one to a crystal that really has none."], "structure": {"cell": {"a": 4.467, "b": 5.408, "c": 8.312}, "sites": [["Ni", "2a", 0, 0, 0], ["Ni", "4f", 0, 0.5, 0.1838], ["B", "4g", 0.4577, 0.254, 0], ["O", "4g", 0.2468, 0.6763, 0], ["O", "8h", 0.2007, 0.702, 0.3598]], "relaxed_in": "r²SCAN+U (U = 2.4 eV on Ni)", "starting_structure": "a measured one from the Crystallography Open Database"}, "ground_state": {"method": "r²SCAN+U", "program": "dft", "energy_above_hull_meV_per_atom": 0, "magnetic_order": "antiferromagnetic"}, "notes_on_the_results": {"notes": ["The anisotropy is not settled, since the spins' response to spin–orbit coupling comes out unstable. An unstable response may be the method's fault, or the calculated collinear order may be no minimum."]}, "run_times": {"this_calculation": ["r²SCAN single point with force-theorem magnetic anisotropy, stopped by an error, 3 runs (44 atoms, 32 k-points, spin-polarised): 82 s to 3.2 min each on 16 vCPUs, summing to 7.4 min."]}}